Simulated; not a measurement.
{"material": "amorphous Ge₃₉Sb₂₇Se₃₄", "family": "infrared chalcogenide glasses", "design": {"base": "Se", "second": "Ge", "second_percent": 39, "third": "Sb", "third_percent": 27, "fourth": null, "fourth_percent": 0}, "nominal_atomic_percent": {"Ge": 39.0, "Sb": 27.0, "Se": 34.0}, "method": "One cell of this glass, which learned potentials quenched from the melt and DFT then relaxed. One cell's values scatter about the glass's. The melts were cooled under a load, which was chosen to bring six trial glasses near their measured densities. So fast a quench leaves more disorder than a real glass has, and the composition may really crystallise or unmix. VASP then calculated the cells in r²SCAN+rVV10 at one k-point, without spin. A cell counts as relaxed if no force is over 0.15 eV/Å. A learned potential proposes how the ions follow a strain or a field, and directions in which it slides are pinned. That can leave one cell's modulus a fifth too high. The moduli are Voigt's averages, an upper bound. Neighbours are counted within 0.4 Å of the sum of their covalent radii but not across four-membered rings, and their means are over the atoms. The mean bond length averages each kind of bond's median. The formation energy is from the elements' crystals and molecules, whose runs had their own cutoff and k-meshes, with no correction. The electrons' responses are plain r²SCAN's. The spectrum is of independent electrons on a finer mesh, with the empty bands raised by HSE06's shift. Tauc's line is fitted where α is 100,000 to 400,000 per cm. The index is at 1550 nm, from that spectrum alone. The index leaves out the defects' absorption, below the Tauc gap or under 0.25 eV in r²SCAN. A nearly gapless cell's index can be a fifth from the others'.", "check_against_measurements": {"summary": "Against measurements on chalcogenide films and glasses, this method's mean error, and its root-mean-square error in a change, were: density 3% low and 4% (32 cases, and 1 with no value); Young's modulus 14% low and 20% (32 cases); index 7% high and 11% (18 cases); dielectric constant κ 4% high and 24% (8 cases, and 2 with no value); Tauc gap 22% low and 29% (27 cases). Over amorphous materials of all sorts, they were 1% high and 2% for 50 bond lengths, and 1% high and 13% for 53 coordination numbers. Between like materials the Tauc gap did no better than predicting no change. There were too few cases to judge dielectric constant κ. No formation energy or thermal conductivity was compared.", "properties": {"density": {"bar": "met", "least_change_taken_as_resolved": "10%"}, "Young's modulus": {"bar": "missed, with an error in a change of 20%, against a bar of 13% and 44% for predicting no change", "least_change_taken_as_resolved": "22%"}, "refractive index": {"bar": "missed, with an error in a change of 11%, against a bar of 3.5% and 22% for predicting no change", "least_change_taken_as_resolved": "13%"}, "mean bond length": {"bar": "missed, with an error in a change of 2.7% among films, against a bar of 2% and 22% for predicting no change", "least_change_taken_as_resolved": "4%"}, "mean coordination number": {"bar": "missed, with an error in a change of 13% (15% among films), against a bar of 10% and 69% for predicting no change", "least_change_taken_as_resolved": "17%"}}, "failed": {"Tauc gap, between like materials": "an error in a change of 29%, against a bar of 9% and 24% for predicting no change"}}, "atoms_in_the_cell": {"Ge": 40, "Sb": 28, "Se": 35}, "density_g_per_cm3": 5.226, "youngs_modulus_gpa": 36.811, "mean_coordination": 3.146, "mean_bond_length_angstrom": 2.583, "formation_energy_ev_per_atom": -0.028, "bulk_modulus_gpa": 24.96, "shear_modulus_gpa": 14.675, "failures": [], "structure_from_the_learned_potential": {"cubic_cell_side_angstrom": 14.305, "positions_angstrom": {"Ge": [[1.855, 9.32, 0.385], [3.728, 9.676, 7.253], [11.552, 14.12, 0.694], [1.85, 2.691, 8.386], [12.686, 2.468, 4.622], [13.821, 3.263, 13.927], [10.138, 5.699, 8.614], [1.984, 2.458, 5.757], [5.02, 11.968, 1.811], [9.259, 2.191, 9.995], [3.93, 3.109, 9.701], [7.894, 11.764, 13.279], [3.256, 3.131, 12.1], [11.719, 9.794, 9.648], [0.769, 11.35, 8.64], [8.837, 11.652, 7.641], [6.667, 12.8, 4.938], [0.522, 3.427, 3.932], [0.751, 2.376, 1.656], [3.56, 5.062, 3.673], [4.202, 10.201, 0.276], [10.25, 0.516, 8.364], [5.326, 11.37, 8.36], [12.551, 10.345, 1.99], [0.657, 9.443, 12.412], [8.928, 7.123, 3.616], [7.564, 0.759, 1.658], [3.11, 1.688, 1.334], [4.678, 4.46, 13.634], [13.739, 0.246, 1.917], [0.998, 0.511, 9.223], [11.563, 9.033, 4.618], [4.564, 3.675, 1.683], [10.685, 3.654, 0.798], [6.449, 13.285, 0.29], [1.028, 4.188, 12.037], [12.23, 13.783, 9.724], [3.999, 6.775, 13.903], [7.4, 3.05, 8.596], [10.155, 4.244, 6.549]], "Sb": [[1.114, 6.855, 11.636], [9.252, 10.113, 0.521], [12.369, 7.229, 9.237], [2.716, 0.783, 13.162], [0.998, 6.659, 8.79], [8.481, 1.378, 12.415], [12.362, 6.422, 12.079], [9.608, 13.121, 11.725], [9.607, 8.064, 12.783], [13.322, 14.19, 4.512], [7.16, 3.399, 2.518], [11.69, 11.523, 14.021], [4.163, 11.32, 12.14], [0.182, 11.013, 5.967], [6.326, 5.38, 7.804], [5.242, 14.04, 12.372], [13.425, 11.503, 10.76], [11.348, 1.865, 13.224], [8.487, 5.201, 0.67], [6.796, 7.607, 12.157], [0.802, 10.448, 2.543], [3.126, 13.719, 2.725], [1.814, 14.085, 5.405], [5.988, 8.195, 0.623], [10.323, 2.737, 3.335], [1.122, 12.754, 0.906], [4.878, 7.392, 4.205], [7.091, 4.657, 12.526]], "Se": [[0.186, 3.991, 9.656], [7.218, 10.007, 7.539], [9.614, 9.669, 10.718], [2.584, 10.363, 5.261], [11.148, 11.063, 7.671], [11.922, 8.06, 2.453], [2.101, 9.31, 9.041], [13.655, 14.058, 7.699], [4.124, 7.348, 6.723], [6.337, 10.916, 3.504], [5.519, 1.576, 8.819], [1.983, 6.952, 0.829], [8.919, 12.993, 5.686], [6.596, 10.668, 11.566], [12.813, 8.7, 13.33], [8.391, 2.607, 6.376], [13.871, 0.694, 11.149], [9.606, 8.335, 5.687], [3.701, 7.857, 11.805], [10.586, 5.292, 4.392], [12.208, 3.082, 6.901], [9.821, 14.295, 2.41], [4.137, 3.428, 5.391], [6.302, 0.521, 3.748], [10.633, 4.137, 10.383], [1.231, 5.666, 3.961], [2.49, 12.952, 9.276], [8.101, 6.886, 9.014], [4.554, 5.39, 9.72], [6.946, 5.885, 4.579], [12.631, 5.071, 0.742], [11.414, 11.28, 3.885], [13.485, 8.594, 5.991], [5.079, 13.136, 6.61], [8.355, 13.346, 9.363]]}}, "structure_relaxed_by_dft": {"cubic_cell_side_angstrom": 14.235, "positions_angstrom": {"Ge": [[1.873, 9.278, 0.455], [3.908, 9.686, 7.141], [11.511, 14.031, 0.64], [1.753, 2.656, 8.393], [12.533, 2.435, 4.698], [13.762, 3.221, 13.847], [9.806, 6.039, 8.628], [1.881, 2.479, 5.789], [5.055, 11.853, 1.891], [9.163, 2.264, 10.065], [3.836, 2.957, 9.686], [7.865, 11.665, 13.162], [3.146, 3.012, 12.053], [11.743, 9.677, 9.486], [0.867, 11.262, 8.636], [8.925, 11.673, 7.542], [6.765, 12.812, 4.886], [0.417, 3.418, 3.966], [0.759, 2.391, 1.697], [3.469, 5.026, 3.627], [4.243, 10.102, 0.352], [10.166, 0.628, 8.383], [5.44, 11.424, 8.266], [12.429, 10.242, 1.939], [0.738, 9.462, 12.359], [8.903, 7.145, 3.587], [7.601, 0.831, 1.537], [3.088, 1.627, 1.386], [4.65, 4.331, 13.525], [13.657, 0.249, 1.9], [0.902, 0.515, 9.235], [11.542, 8.943, 4.634], [4.51, 3.655, 1.668], [10.627, 3.59, 0.867], [6.448, 13.184, 0.339], [1.028, 4.219, 11.991], [12.138, 13.647, 9.713], [4.0, 6.651, 13.889], [7.275, 3.032, 8.692], [9.952, 4.358, 6.661]], "Sb": [[1.244, 6.848, 11.441], [9.21, 9.881, 0.389], [12.485, 7.186, 8.922], [2.617, 0.686, 13.172], [1.23, 6.805, 8.625], [8.404, 1.333, 12.467], [12.404, 6.524, 11.794], [9.6, 13.076, 11.633], [9.638, 7.998, 12.431], [13.207, 14.082, 4.499], [7.072, 3.521, 2.573], [11.571, 11.419, 13.869], [4.097, 11.259, 12.159], [0.3, 10.959, 5.9], [6.059, 5.212, 7.717], [5.184, 13.962, 12.384], [13.372, 11.376, 10.752], [11.254, 1.839, 13.141], [8.454, 5.225, 0.672], [6.773, 7.462, 12.068], [0.724, 10.337, 2.607], [3.152, 13.617, 2.813], [1.778, 14.007, 5.426], [6.01, 8.073, 0.684], [10.192, 2.662, 3.4], [1.147, 12.641, 1.001], [4.797, 7.37, 4.062], [7.075, 4.551, 12.452]], "Se": [[0.155, 4.075, 9.588], [7.281, 10.066, 7.301], [9.543, 9.602, 10.401], [2.692, 10.307, 5.159], [11.228, 11.082, 7.558], [11.912, 7.93, 2.478], [2.364, 9.311, 9.04], [13.558, 13.961, 7.662], [4.138, 7.326, 6.607], [6.442, 10.836, 3.552], [5.456, 1.452, 8.82], [1.929, 6.864, 0.778], [8.997, 13.15, 5.692], [6.508, 10.631, 11.444], [12.907, 8.618, 13.328], [8.349, 2.524, 6.509], [13.671, 0.783, 11.122], [9.636, 8.186, 5.762], [3.825, 7.826, 11.791], [10.439, 5.208, 4.376], [12.048, 3.138, 6.951], [9.797, 14.154, 2.357], [4.062, 3.391, 5.344], [6.361, 0.566, 3.678], [10.369, 4.304, 10.364], [1.184, 5.672, 4.01], [2.509, 12.957, 9.282], [7.52, 6.984, 8.886], [4.466, 5.224, 9.761], [6.888, 5.874, 4.469], [12.574, 4.983, 0.803], [11.241, 11.162, 3.821], [13.506, 8.539, 5.974], [5.094, 13.14, 6.488], [8.303, 13.277, 9.303]]}}, "run_times": ["melt and quench on a learned NEP in LAMMPS, and an anneal on PET-MAD-S 1.6, 6 runs (97 to 103 atoms): 1,399 to 1,545 s each on 4 vCPUs (AMD EPYC).", "r²SCAN+rVV10 relaxation in VASP, 6 runs (97 to 103 atoms): 460 to 1,234 s each on 16 vCPUs (AMD EPYC, Intel Xeon).", "r²SCAN response to a field in VASP, 3 runs (97 to 103 atoms): 1,911 to 3,601 s each on 16 vCPUs (Intel Xeon).", "r²SCAN+rVV10 force constants in VASP, 3 runs (97 to 103 atoms): 517 to 712 s each on 16 vCPUs (AMD EPYC).", "r²SCAN+rVV10 elastic constants in VASP, 6 runs (97 to 103 atoms): 545 to 1,200 s each on 16 vCPUs (AMD EPYC, Intel Xeon).", "HSE06 levels in VASP, 4 runs (97 to 103 atoms): 169 to 288 s each on 16 vCPUs (AMD EPYC).", "r²SCAN optical spectrum in VASP, 4 runs (97 to 103 atoms): 332 to 573 s each on 16 vCPUs (AMD EPYC, Intel Xeon).", "r²SCAN response to a field in VASP, with no result: 91 s on 16 vCPUs (AMD EPYC)."]}